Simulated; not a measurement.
{"formula": "WMo2MnB4", "space_group": "Amm2", "property": "magnetic ground state among collinear orders", "method": {"name": "r²SCAN", "program": "dft", "known_error": "On metals of V to Ni other than oxides and halides in our tests, it told rightly whether a magnet has a net moment or is an antiferromagnet in 82 of 96, made strong magnets' net moments 14% too large on average, and gave moments to 13 of 22 that have no magnetic order. Its competing phases and elements may have used any of our builds. Put on one zero, their energies agreed within 0.13 meV per atom in nine of ten, but about one magnetic run in fifty ended in another state."}, "notes": ["The moments are spins alone, and a site's is that within a sphere whose radius is about 0.4 of its atom's shortest bond.", "A label such as B2 counts that element's sites, in the structure's order.", "The values with spin–orbit coupling rest on a further run, with no atom moved and the spins started along c. All the others leave it out.", "Moments that are too large can reverse the polarisation's sign, as they do in iron.", "In our tests r²SCAN made most magnetic metals' net moments too large, a few by over half. A weak moment can be several times too large, and even a large one may not be real."], "caution": "Some of these results are doubtful; see the notes after them.", "values": {"magnetic_order": "ferromagnetic", "kind_of_order_is_decided_in_this_method": true, "net_moment_μB_per_formula_unit": 2.37, "magnetisation_T": 0.35, "site_moments_μB": {"W": -0.1, "Mn": 2.63, "B2": -0.03, "B3": -0.03}, "spin_polarisation_at_fermi_level_percent": -5, "with_spin_orbit": {"sizes_of_spin_moments_μB": {"Mn": 2.63}, "net_spin_moment_μB_per_formula_unit": 2.36}, "without_it_on_the_same_k_points": {"sizes_of_spin_moments_μB": {"Mn": 2.63}, "net_spin_moment_μB_per_formula_unit": 2.34}, "list_of_orders": [{"order": "parallel spins", "energy_meV_per_magnetic_atom": 0}, {"order": "spins opposed in none of the Mn–Mn pairs at 3.15 Å, none at 4.45 Å and all at 6.09 Å", "energy_meV_per_magnetic_atom": 6.5}, {"order": "spins opposed in none of the Mn–Mn pairs at 3.15 Å, half at 4.45 Å and all at 6.09 Å", "energy_meV_per_magnetic_atom": 34}, {"order": "spins opposed in none of the Mn–Mn pairs at 3.15 Å, all at 4.45 Å and none at 6.09 Å", "energy_meV_per_magnetic_atom": 65}, {"order": "spins opposed in all of the Mn–Mn pairs at 3.15 Å, half at 4.45 Å and all at 6.09 Å", "energy_meV_per_magnetic_atom": 148}]}, "structure": {"cell": {"a": 6.083, "b": 3.145, "c": 8.334}, "sites": [["W", "2a", 0, 0, 0], ["Mo", "4c", 0.2541, 0, 0.2884], ["Mn", "2b", 0.5, 0, 0.0025], ["B", "2a", 0, 0, 0.7053], ["B", "2b", 0.5, 0, 0.6992], ["B", "4c", 0.2559, 0, 0.5791]], "relaxed_in": "r²SCAN", "starting_structure": "a calculated one, made by putting other elements into a structure from the Materials Project or the Crystallography Open Database and relaxing it with the learned potential PET-OMat"}, "ground_state": {"method": "r²SCAN", "program": "dft", "energy_above_hull_meV_per_atom": 24}, "notes_on_the_results": {"notes": ["By their coarse meshes of k-points, the list's energies can be several meV off.", "The polarisation is averaged over about 0.1 eV, and is negative since it favours the minority spin.", "This is the lowest state found from 14 collinear starts. The list's distances and energies, per Mn, are from rougher runs with fewer k-points, on the structure relaxed from parallel spins. With the two compared states relaxed and with the full k-points, the best other state lies 8.1 meV per Mn higher. The list leaves out further states, from +90 up."]}}